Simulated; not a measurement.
{"formula": "Ca3SnTe4", "space_group": "Cmmm", "property": "orbital make-up of the electronic states", "method": {"name": "r²SCAN+rVV10, with Löwdin's projections of the states", "program": "our DFT code", "known_error": "In our tests on 61 crystals, our DFT code and VASP agreed within 0.05 eV on a centre and 1 point on a share nine times in ten, but another choice of orbitals often changes a share by 10 to 60% of itself, and typically moves a centre by 0.1 eV, or by 0.3 for an early metal's d and 0.7 for a metal's p."}, "notes": ["Our DFT code projects the states on free atoms' orbitals, made orthogonal by Löwdin's method, and our own script averages over energy, so counts and shares are approximate.", "A shell's centre is the mean energy of the middle 80% of its filled states, over all its element's atoms, and its marks are the means around their 10% and 90% points. Its count includes its share of the bonds, so a formally empty shell has one too.", "Energies are from the valence-band top, and states are counted down to −17 eV. A shell may have gaps between its marks, so its centre is a mean and needn't be a level. Weight in a distant band can pull a mark far out, and the centre too.", "The shares of the highest filled and the lowest empty state are means over any states that are degenerate with them. Those within 0.3 eV can differ, since a flatter band nearby can outweigh that state.", "The rest of the states lies in shells that aren't named, such as most elements' outer s, or in no orbital, as between the atoms. Most metals' empty p shells aren't projected on, so their neighbours' counts and shares take in part of that weight.", "The empty d shell of Ca is projected on for the shares, and not for the counts.", "The d shell of Ca is wide enough to take in part of the neighbours' states, so its weight in the filled states can be too high.", "These states are calculated without spin–orbit coupling, which would split Sn 5p and Te 5p.", "The remaining notes are on the crystal's structure and ground state.", "The gap in r²SCAN+rVV10 is typically 20 to 30% too narrow, by our tests."], "values": {"filled_shells": {"Sn 5s": {"electrons_per_atom": 1.9, "centre_eV": -5.37, "lower_mark_eV": -8.6, "upper_mark_eV": -0.3}, "Sn 5p": {"electrons_per_atom": 1.8, "centre_eV": null, "lower_mark_eV": null, "upper_mark_eV": -1.8}, "Te 5s": {"electrons_per_atom": 1.8, "centre_eV": -10.46, "lower_mark_eV": -10.9, "upper_mark_eV": -9.4}, "Te 5p": {"electrons_per_atom": 5.1, "centre_eV": -1.92, "lower_mark_eV": -3.4, "upper_mark_eV": -0.8}}, "shares_within_0.3_eV_of_the_valence_band_top_percent": {"Te 5p": 59, "Sn 5s": 23, "Ca 3d": 15, "Sn 5p": 1, "Te 5s": 1, "the rest": 3}, "shares_within_0.3_eV_of_the_conduction_band_bottom_percent": {"Ca 3d": 80, "Sn 5p": 3, "Te 5p": 2, "Te 5s": 1, "the rest": 14}, "shares_of_the_highest_filled_state_percent": {"Te 5p": 62, "Sn 5s": 24, "Ca 3d": 9, "Te 5s": 1, "the rest": 4}, "shares_of_the_lowest_empty_state_percent": {"Ca 3d": 86, "Te 5p": 1, "the rest": 13}}, "structure": {"cell": {"a": 9.014, "b": 12.731, "c": 4.491}, "sites": [["Ca", "2a", 0, 0, 0], ["Ca", "4f", 0.25, 0.25, 0.5], ["Sn", "2b", 0.5, 0, 0], ["Te", "4h", 0.2492, 0, 0.5], ["Te", "4i", 0, 0.2498, 0]], "relaxed_in": "r²SCAN+rVV10", "starting_structure": "a calculated one from the Alexandria database"}, "ground_state": {"method": "r²SCAN+rVV10", "program": "our DFT code", "energy_above_hull_meV_per_atom": 29, "magnetic_order": "none"}, "notes_on_the_results": {"notes": ["Part of Sn 5p lies far down, among the s bands, which pull its lower mark down to −10.5 eV, and can pull its centre too, which comes out at −3.63 eV, so neither is given as a value."]}, "run_times": {"this_property": ["Our DFT code, r²SCAN+rVV10 single point with density of states, 2 runs (8 atoms, 96 k-points, 832-point k-mesh for the density of states): 22 to 23 s each on 16 vCPUs (AMD EPYC).", "Of these, the runs added for the analysis of the shells (methods run: r²SCAN+rVV10) used 5.9 vCPU-minutes.", "Of these, the runs added for the analysis of the band edges (methods run: r²SCAN+rVV10) used 6.1 vCPU-minutes.", "A calculation may also rest on runs that weren't added for it."]}}